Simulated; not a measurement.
{"formula": "YAgSn2Se4", "space_group": "P2/m", "property": "surface energy and band edges", "of": {"face": "(1 0 0)", "termination": "half a plane of AgSn, with 2 Se at 1.69 Å beneath it as cut"}, "method": {"name": "r²SCAN+rVV10 on a slab, with HSE06 for the band edges that are marked so", "program": "dft", "known_error": "In our tests on ten faces, ionisation energies were on average 0.4 eV off in HSE06 and 0.8 in r²SCAN, and up to 1.1 and 1.7 too low (MgO), and seven faces' affinities 0.3 and 0.4 eV off on average, and up to 0.9 and 1.2; the surface energy is untested."}, "notes": ["The cut leaves half of one plane on each side, and a face that ends in a whole plane can have very different values.", "The cut breaks 9.9 Ag–Se (2.89 to 2.92 Å) and 9.9 Sn–Se (3.01 to 3.02 Å) bonds per nm², for the two new faces together.", "The slab is bare and stoichiometric. A learned potential (PET-OMat) chose its cut and starting positions, from which r²SCAN+rVV10 relaxed it, with its middle held. A reconstruction may have been missed.", "The values leave out spin–orbit coupling.", "The remaining notes are on the crystal's structure and ground state.", "r²SCAN+rVV10 puts Cu's and Ag's filled d levels too high, so such a compound's gap is typically 0.6 to 1.1 eV too narrow, and can close."], "caution": "Some of these results are doubtful; see the notes after them.", "values": {"surface_energy_J_per_m2": 0.38, "ionisation_energy_eV": 3.94, "electron_affinity_eV": 3.29, "ionisation_energy_hse06_eV": 4.04, "electron_affinity_hse06_eV": 3.12, "gap_at_face_eV": 0.64, "tensile_surface_stress_averaged_over_directions_N_per_m": 0.0, "outer_atoms_move_out_from_slab_middle_A": {"Ag": -1.07, "Sn": -0.29}}, "structure": {"cell": {"a": 7.089, "b": 4.146, "c": 7.337, "beta": 109.34}, "sites": [["Ag", "1a", 0, 0, 0], ["Y", "1e", 0.5, 0.5, 0], ["Sn", "1f", 0, 0.5, 0.5], ["Sn", "1g", 0.5, 0, 0.5], ["Se", "2m", 0.259, 0, 0.7625], ["Se", "2n", 0.2474, 0.5, 0.2353]], "relaxed_in": "r²SCAN+rVV10", "starting_structure": "a calculated one from the Alexandria database", "slab": {"atoms": 48, "thickness_A": 20.1, "surface_cell": {"a": 7.34, "b": 8.29, "gamma": 90.0}}}, "ground_state": {"method": "r²SCAN+rVV10", "program": "dft", "energy_above_hull_meV_per_atom": 87, "magnetic_order": "none"}, "notes_on_the_results": {"notes": ["Relaxing moves Ag atoms by up to 1.1 Å, so the values are of a face that has rearranged, and may no longer end as it was cut.", "Another cut of this face gives 0.47 J/m²."]}, "run_times": {"this_property": ["The learned potential PET-OMat, first guess at the structure, which DFT may not use (8 atoms): 10 s on 4 vCPUs (AMD EPYC).", "The learned potential PET-OMat, screening and relaxations of candidate slabs, 3 runs (at most 128 atoms): from 49 s (1 face) to 4.9 min (14 faces) on 16 vCPUs (AMD EPYC), summing to 6.9 min.", "r²SCAN+rVV10 relaxation in a fixed cell, 8 runs (cell with vacuum): from 40 s (32 atoms, 9 k-points, 5 steps) to 2.1 min (64 atoms, 9 k-points, 7 steps) on 16 vCPUs, summing to 11 min.", "r²SCAN+rVV10 single point, 15 runs: from 9 s (16 atoms, 96 k-points) to 1.9 min (48 atoms, 16 k-points, cell with vacuum) on 16 vCPUs, summing to 10 min.", "r²SCAN+rVV10 single point with band energies, 4 runs (16 k-points, bands at 16 k-points, cell with vacuum): from 68 s (48 atoms) to 2.5 min (64 atoms) on 16 vCPUs, summing to 7.6 min.", "r²SCAN+rVV10 single point with band energies, 2 runs (8 atoms, bands at 1 k-point): 8 s (80 k-points) and 9 s (96 k-points) on 4 vCPUs (Intel Xeon).", "HSE06 single point with band energies (8 atoms, 80 k-points, bands at 3 k-points): 38 s on 16 vCPUs (Intel Xeon).", "HSE06 single point, 5 runs: from 17 s (8 atoms, 80 k-points) to 2.9 min (32 atoms, 6 k-points, cell with vacuum) on 16 vCPUs, summing to 9.9 min.", "Together these used 12 vCPU-hours.", "These runs were for 4 cuts of its faces together."]}}